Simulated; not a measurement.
{"series": "The coherent twin boundary on (1 1 1) in zinc-blende AlSb, by free carriers", "what_changes": "the free carriers", "about": "These values are gathered from the members' own records, and the series may have further members that aren't given here. A pair of members is compared in the methods that have both. The methods disagree on it if two put it in opposite orders, each by more than any stated margin, and it's otherwise too close to tell if one is within that margin. Signs are counted likewise. A percentage is null where the mean size is within the margin. Agreement between methods doesn't show that they're right.", "quantities": [{"quantity": "the fault's energy, in mJ/m²", "methods_and_checks": [{"for": ["10×10²⁰ free electrons per cm³", "2×10²⁰ free electrons per cm³", "2×10²⁰ free holes per cm³", "10×10²⁰ free holes per cm³"], "about": "r²SCAN relaxed a member in the DFT code, with plane waves and PAW, and any other functional is a single point on that structure, scaled to its own volume but for HSE06 and TASK. The carriers have a uniform background of opposite charge in place of dopants, in the neutral crystal's lattice. The smearing weakens their binding, and a deep level can draw only on the carriers of this short cell. Against measured intrinsic, I2 and single Shockley faults in 20 semiconductors, the median error was 10% (6 mJ/m²) in r²SCAN, 11% in HSE06, 18% in PBEsol and 29% in LDA. r²SCAN missed by a factor of 1.7 to 4.6 in ZnO, where it was low, and in GaN, InN, BeO, ZnS and ZnSe, where it was high. Other stackings' energies weren't checked. The effect of strain or of carriers hasn't been checked against measurements."}, {"for": ["none"], "about": "r²SCAN relaxed a member in the DFT code, with plane waves and PAW, and any other functional is a single point on that structure, scaled to its own volume but for HSE06 and TASK. Against measured intrinsic, I2 and single Shockley faults in 20 semiconductors, the median error was 10% (6 mJ/m²) in r²SCAN, 11% in HSE06, 18% in PBEsol and 29% in LDA. r²SCAN missed by a factor of 1.7 to 4.6 in ZnO, where it was low, and in GaN, InN, BeO, ZnS and ZnSe, where it was high. Other stackings' energies weren't checked."}], "members": [{"member": "10×10²⁰ free electrons per cm³", "note": "In HSE06 the DFT code warned of excitonic_instability. That is a numerical caution on a cell with little or no gap, and not a finding.", "r2SCAN": 10.1, "HSE06": 8.5, "PBEsol": 6.4, "LDA": 7.3}, {"member": "2×10²⁰ free electrons per cm³", "note": "In HSE06 the DFT code warned of excitonic_instability. That is a numerical caution on a cell with little or no gap, and not a finding.", "r2SCAN": 13.0, "HSE06": 11.8, "PBEsol": 9.0, "LDA": 9.6}, {"member": "none", "r2SCAN": 13.2, "HSE06": 12.3, "PBEsol": 9.2, "LDA": 9.6}, {"member": "2×10²⁰ free holes per cm³", "note": "In HSE06 the DFT code warned of excitonic_instability. That is a numerical caution on a cell with little or no gap, and not a finding.", "r2SCAN": 12.8, "HSE06": 11.9, "PBEsol": 8.8, "LDA": 9.2}, {"member": "10×10²⁰ free holes per cm³", "note": "In HSE06 the DFT code warned of excitonic_instability. That is a numerical caution on a cell with little or no gap, and not a finding.", "r2SCAN": 12.2, "HSE06": 11.1, "PBEsol": 8.3, "LDA": 8.8}], "agreement": {"margin": 2.0, "all methods": {"on_each_member's_sign": {"agree": 5, "disagree": 0}, "on_each_pair's_order": {"agree": 2, "disagree": 0, "too_close_to_tell": 8}}, "HSE06 against r2SCAN": {"on_each_member's_sign": {"agree": 5, "disagree": 0}, "on_each_pair's_order": {"agree": 4, "disagree": 0, "too_close_to_tell": 6}, "mean_difference": -1.14, "mean_absolute_difference_as_percent_of_the_mean_size": 9.3, "mean_absolute_difference_in_changes_between_members_as_percent_of_their_mean_size": null}, "PBEsol against r2SCAN": {"on_each_member's_sign": {"agree": 5, "disagree": 0}, "on_each_pair's_order": {"agree": 3, "disagree": 0, "too_close_to_tell": 7}, "mean_difference": -3.92, "mean_absolute_difference_as_percent_of_the_mean_size": 32.0, "mean_absolute_difference_in_changes_between_members_as_percent_of_their_mean_size": null}, "LDA against r2SCAN": {"on_each_member's_sign": {"agree": 5, "disagree": 0}, "on_each_pair's_order": {"agree": 2, "disagree": 0, "too_close_to_tell": 8}, "mean_difference": -3.36, "mean_absolute_difference_as_percent_of_the_mean_size": 27.4, "mean_absolute_difference_in_changes_between_members_as_percent_of_their_mean_size": null}}}]}